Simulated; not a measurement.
{"formula": "Ca13Rh2", "space_group": "P-1", "property": "surface energy and work function", "of": {"face": "(1 0 -3)", "termination": "Ca (out of Ca13Rh2), with Ca12Rh2 (out of Ca13Rh2) at 2.76 Å and Ca13Rh2 at 5.56 Å beneath it as cut"}, "method": {"name": "r²SCAN on a slab", "program": "dft", "known_error": "In our r²SCAN tests, work functions were 0.2 eV too low on average and up to 0.7 (37 faces of 16 crystals), and five elements' mean surface energies within 21% of measurement; compounds' are untested."}, "notes": ["The surface stress is rough: in our test on one face of a metal, it went from 0.8 to 1.9 N/m with the mesh and the thickness.", "The cut isn't flat, but goes round some atoms.", "The cut breaks 26.0 Ca–Ca (3.93 to 4.03 Å) and 1.0 Ca–Rh (2.81 Å) bonds per nm², for the two new faces together.", "The slab is bare and stoichiometric. A learned potential (PET-OMat) chose its cut and starting positions, from which r²SCAN relaxed it. A reconstruction may have been missed, and no other thickness was tried."], "values": {"surface_energy_J_per_m2": 0.55, "work_function_eV": 2.76, "tensile_surface_stress_averaged_over_directions_N_per_m": 0.3, "outer_atoms_move_out_from_slab_middle_A": {"Ca": -0.05}}, "structure": {"cell": {"a": 6.852, "b": 8.876, "c": 10.484, "alpha": 65.03, "beta": 83.72, "gamma": 82.32}, "sites": [["Ca", "1a", 0, 0, 0], ["Ca", "2i", 0.0814, 0.8505, 0.6933], ["Ca", "2i", 0.147, 0.6958, 0.3833], ["Ca", "2i", 0.2305, 0.5403, 0.0763], ["Ca", "2i", 0.3052, 0.3799, 0.7685], ["Ca", "2i", 0.38, 0.2285, 0.4659], ["Ca", "2i", 0.4645, 0.0734, 0.1559], ["Rh", "2i", 0.1935, 0.1147, 0.7309]], "relaxed_in": "r²SCAN", "starting_structure": "a calculated one from the Alexandria database", "slab": {"atoms": 60, "thickness_A": 11.2, "surface_cell": {"a": 8.88, "b": 23.05, "gamma": 94.2}}}, "ground_state": {"method": "r²SCAN", "program": "dft", "energy_above_hull_meV_per_atom": 6, "magnetic_order": "none"}, "notes_on_the_results": {"notes": ["Another cut of this face gives 0.53 J/m²."]}, "run_times": {"this_property": ["The learned potential PET-OMat, first guess at the structure, which DFT may not use (15 atoms): 9 s on 4 vCPUs (AMD EPYC).", "The learned potential PET-OMat, screening and relaxations of candidate slabs, 4 runs (at most 112 atoms): from 32 s (1 face) to 6.2 min (20 faces) on 16 vCPUs, summing to 8.0 min.", "r²SCAN relaxation in a fixed cell, 5 runs (cell with vacuum, 4 steps): from 67 s (30 atoms, 16 k-points) to 2.8 min (60 atoms, 10 k-points) on 16 vCPUs (AMD EPYC), summing to 9.9 min.", "r²SCAN single point, 8 runs: from 53 s (15 atoms, 432 k-points) to 3.1 min (60 atoms, 20 k-points, cell with vacuum) on 16 vCPUs, summing to 15 min.", "Together these used 8.7 vCPU-hours.", "These runs were for 5 cuts of its faces together."]}}